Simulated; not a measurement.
{"formula": "Rb2PdC2", "space_group": "P-3m1", "property": "dielectric response", "method": {"name": "r²SCAN perturbation theory, at 0 K", "program": "dft", "known_error": "In our tests against measurements, in r²SCAN, electronic permittivities under 5, in transition metals' compounds, were typically 10% off (4 crystals), and static ones under 20 were 4% off (85, mostly measured at room temperature)."}, "notes": ["The indices and the reflectance, at normal incidence, hold well below the gap and above the vibrations, and the polarisability is by Clausius and Mossotti's relation. A single permittivity is a mean over directions, and the single index and the reflectance follow from the mean electronic permittivity. The principal indices are listed lowest first, and the birefringence is their spread.", "Tensors have x along a and y in the plane of a and b, and a Born tensor is that of the atom at its site's listed position, with a row for each direction of the field.", "The listed frequencies are harmonic, at Γ and transverse, with each degenerate set given once. Stability away from Γ wasn't calculated.", "The remaining notes are on the crystal's structure and ground state.", "In an intermetallic compound, boride, carbide or silicide of a transition metal, the gap in r²SCAN can be too wide as well as too narrow."], "values": {"static_permittivity": 10.7, "electronic_permittivity": 4.77, "ionic_permittivity": 5.88, "refractive_index": 2.18, "principal_refractive_indices": [1.851, 1.851, 2.732], "birefringence": 0.881, "reflectance_below_the_gap": 0.138, "electronic_polarisability_Å3_per_formula_unit": 17.6, "static_permittivity_tensor": [[5.86, 0, 0], [0, 5.86, 0], [0, 0, 20.2]], "electronic_permittivity_tensor": [[3.43, 0, 0], [0, 3.43, 0], [0, 0, 7.46]], "born_charges_e": [{"site": "Rb", "mean": 1.13, "tensor": [[1.2, 0, 0], [0, 1.2, 0], [0, 0, 0.98]]}, {"site": "Pd", "mean": -1.49, "tensor": [[-0.96, 0, 0], [0, -0.96, 0], [0, 0, -2.57]]}, {"site": "C", "mean": -0.38, "tensor": [[-0.72, 0, 0], [0, -0.72, 0], [0, 0, 0.3]]}], "infrared_active_frequencies_cm-1": [39, 100, 307, 508], "permittivity_that_each_adds": [4.24, 1.44, 0.18, 0.02], "other_optical_frequencies_cm-1": [62, 85, 364, 1862], "highest_polar_longitudinal_frequency_cm-1": 510}, "structure": {"cell": {"a": 5.386, "c": 5.267}, "sites": [["Rb", "2d", "1/3", "2/3", 0.2834], ["Pd", "1a", 0, 0, 0], ["C", "2c", 0, 0, 0.3801]], "relaxed_in": "r²SCAN", "starting_structure": "a measured one from the Crystallography Open Database"}, "measured": ["The measured highest zone-centre phonon that isn't an LO mode is 1842 cm⁻¹, the C–C stretch (quoted by Billetter, thesis, 2010).", "A measured frequency includes anharmonicity, which a harmonic one leaves out, and a mode that the measurement doesn't see can lie higher."], "ground_state": {"method": "r²SCAN", "program": "dft", "energy_above_hull_meV_per_atom": 0, "magnetic_order": "none"}, "notes_on_the_results": {"notes": ["Of the 5.88 that the ions add to the mean permittivity, 4.24 comes from the vibration at 39 cm⁻¹ (kinetic energy 46% Pd, 43% Rb and 11% C) and 1.44 from that at 100 cm⁻¹ (54% Pd and 42% Rb). The polar vibrations' mean frequency, weighted by what each adds and taken over inverse squares, is 45 cm⁻¹.", "The lowest optical vibration's kinetic energy is 46% Pd, 43% Rb and 11% C, and the highest one's 100% C.", "The structure's symmetry forbids piezoelectricity."]}, "run_times": {"this_property": ["r²SCAN DFPT Γ-point phonons, permittivity and Born charges with their ground state (5 atoms, 5×5×5 k-mesh, 8×8×8 k-mesh for the density and further k-points of its own for the field's response): 56 s on 16 vCPUs (Intel Xeon).", "r²SCAN DFPT Γ-point phonons with their ground state (5 atoms, 486 k-points): 14 s on 16 vCPUs (AMD EPYC).", "Together these used 19 vCPU-minutes."]}}